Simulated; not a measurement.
{"formula": "Ti2SnS", "space_group": "R3m", "property": "magnetic ground state among collinear orders", "method": {"name": "r²SCAN", "program": "dft", "known_error": "On metals with no moment on V to Ni or in an f shell in our tests, it told rightly whether a magnet has a net moment or is an antiferromagnet in 4 of 7, gave moments to 7 of 18 that have no magnetic order, and made weak magnets' moments several times too large. Its competing phases and elements may have used any of our builds. Put on one zero, their energies agreed within 0.13 meV per atom in nine of ten, but about one magnetic run in fifty ended in another state."}, "notes": ["The moments are spins alone, and a site's is that within a sphere whose radius is about 0.4 of its atom's shortest bond.", "A label such as Ti1 counts that element's sites, in the structure's order.", "The values leave out spin–orbit coupling."], "caution": "Some of these results are doubtful; see the notes after them.", "values": {"magnetic_order": "antiferromagnetic", "kind_of_order_is_decided_in_this_method": false, "net_moment_μB_per_formula_unit": 0.0, "site_moments_μB": {"Ti1": [0.15, -0.15], "Ti2": [0.14, -0.14]}, "list_of_orders": [{"order": "the ground state's order (spins opposed in all of the Ti1–Ti2 pairs at 4.22 Å)", "energy_meV_per_magnetic_atom": -0.3}, {"order": "parallel spins", "energy_meV_per_magnetic_atom": 0}, {"order": "no moments", "energy_meV_per_magnetic_atom": 0.5}]}, "structure": {"cell": {"a": 3.456, "c": 20.465}, "sites": [["Ti", "3a", 0, 0, 0], ["Ti", "3a", 0, 0, 0.2063], ["Sn", "3a", 0, 0, 0.435], ["S", "3a", 0, 0, 0.6038]], "relaxed_in": "r²SCAN", "starting_structure": "a calculated one from the Alexandria database"}, "ground_state": {"method": "r²SCAN", "program": "dft", "energy_above_hull_meV_per_atom": 109}, "notes_on_the_results": {"notes": ["By their coarse meshes of k-points, the list's energies can be several meV off.", "The magnetic order is undecided, since the lowest states are too close to rank with confidence. The values are for one of them. Spins are parallel out to 3.46 Å, and opposed in all of the Ti1–Ti2 pairs at 4.22 Å and in none at 4.76 Å. The spins form (001) layers 2.6 to 4.2 Å apart, two up and two down. The pairs that S bridges at over 140° are Ti–S–Ti at 4.76 Å (180°), all parallel. Only some starts reach its moments, and DFT often gives such a metal moments that the real one lacks, so this one's may not be real.", "This is the lowest state found from nine collinear starts. The list's distances and energies, per Ti, are from rougher runs with fewer k-points, on the structure relaxed from parallel spins. With the full k-points, and relaxed only where that promised a gain, this state lies 1.4 meV per Ti below parallel spins. Relaxing this order promised next to no gain, so its structure is the one to which the parallel start relaxed."]}}